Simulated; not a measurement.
{"material": "amorphous Ta₅₇Nb₂₉Hf₁₄ oxide", "family": "optical oxide films and glasses", "design": {"base": "Ta", "second": "Nb", "second_percent": 29, "third": "Hf", "third_percent": 14, "fourth": null, "fourth_percent": 0}, "nominal_atomic_percent": {"Hf": 4.08, "Nb": 8.45, "O": 70.85, "Ta": 16.62}, "method": "The learned potential PET-MAD-S 1.6 cooled 6 melts of about 98 atoms (starting temperature 4200 to 4500 K) at 93 to 99 K/ps, with its pressure corrected to DFT's, to 45% of their starting temperature, and then to 300 K in a few ps. r²SCAN+rVV10 then relaxed each glass's atoms and volume at 0 K. Springs kept the hot anions from pairing. So fast a quench leaves more disorder than a real glass has, and the composition may really crystallise or unmix. VASP then calculated the cells in r²SCAN+rVV10 at one k-point, without spin. A cell counts as relaxed if no force is over 0.15 eV/Å. A learned potential proposes how the ions follow a strain or a field, and directions in which it slides are pinned. That can leave one cell's modulus a fifth too high. The moduli are Voigt's averages, an upper bound. Neighbours are counted within 1.32 times the cation's usual distance to its three nearest anions, and their means are over the cations. The mean bond length averages each kind of bond's median. The formation energy is from the elements' crystals and molecules, whose runs had their own cutoff and k-meshes, with no correction. The electrons' responses are plain r²SCAN's. The spectrum is of independent electrons on a finer mesh, with the empty bands raised by HSE06's shift. Tauc's line is fitted where α is 30,000 to 200,000 per cm, and no gap is given where it ends well below the cells' lowest transitions. The index is at 633 nm, from ε∞ in a finite field, with that spectrum's dispersion.", "check_against_measurements": {"summary": "Against measurements on dense films and bulk glasses of oxides and oxynitrides, this method's mean error, and its root-mean-square error in a change, were: density 1% low and 5% (45 cases); Young's modulus 18% low and 21% (29 cases); index 1% high and 3% (34 cases); dielectric constant κ 3% low and 37% (76 cases); Tauc gap 13% low and 23% (31 cases, and 1 with no value). Over amorphous materials of all sorts, they were 1% high and 2% for 50 bond lengths, and 1% high and 13% for 53 coordination numbers. No formation energy or thermal conductivity was compared.", "properties": {"density": {"bar": "met", "least_change_taken_as_resolved": "12%"}, "Young's modulus": {"bar": "missed, with an error in a change of 21% (23% among films), against a bar of 11% and 64% for predicting no change", "least_change_taken_as_resolved": "26%"}, "refractive index": {"bar": "missed, with an error in a change of 4.1% among films, against a bar of 3.5% and 19% for predicting no change", "least_change_taken_as_resolved": "7%"}, "dielectric constant κ": {"bar": "missed, with an error in a change of 37% (45% among films), against a bar of 15% and 90% for predicting no change", "least_change_taken_as_resolved": "57%"}, "Tauc gap": {"bar": "missed, with an error in a change of 23%, against a bar of 9% and 39% for predicting no change", "least_change_taken_as_resolved": "26%"}, "mean bond length": {"bar": "missed, with an error in a change of 2.7% among films, against a bar of 2% and 22% for predicting no change", "least_change_taken_as_resolved": "4%"}, "mean coordination number": {"bar": "missed, with an error in a change of 13% (15% among films), against a bar of 10% and 69% for predicting no change", "least_change_taken_as_resolved": "17%"}}}, "density_g_per_cm3": {"mean": 6.604, "standard_error": 0.115, "cells": 6}, "youngs_modulus_gpa": {"mean": 81.251, "standard_error": 5.513, "cells": 6}, "refractive_index": {"mean": 2.109, "standard_error": 0.023, "cells": 4}, "static_dielectric_constant": {"mean": 19.382, "standard_error": 0.476, "cells": 4}, "tauc_gap_ev": {"mean": 4.359, "standard_error": 0.056, "cells": 4}, "mean_coordination": {"mean": 5.651, "standard_error": 0.073, "cells": 6}, "mean_bond_length_angstrom": {"mean": 1.973, "standard_error": 0.008, "cells": 6}, "formation_energy_ev_per_atom": {"mean": -3.046, "standard_error": 0.006, "cells": 6}, "reuss_lower_bound_on_youngs_modulus_gpa": 66.967, "neighbours": {"Hf": {"O": {"number": 6.0, "median_distance_angstrom": 2.064}}, "Nb": {"O": {"number": 5.64, "median_distance_angstrom": 1.965}}, "O": {"Hf": {"number": 0.344, "median_distance_angstrom": 2.064}, "Nb": {"number": 0.675, "median_distance_angstrom": 1.965}, "Ta": {"number": 1.306, "median_distance_angstrom": 1.954}}, "Ta": {"O": {"number": 5.571, "median_distance_angstrom": 1.954}}}, "spectrum": {"note": "Near and below the gap it includes the defect states that so fast a quench leaves.", "photon_energy_ev": [3.4, 3.9, 4.4, 4.9, 5.4, 5.9, 6.4, 6.9, 7.4], "epsilon_2": [0.0, 0.0, 0.049, 0.676, 2.234, 4.154, 5.203, 5.434, 5.133]}, "notes_on_the_results": {"remarks": ["HSE06's highest filled and lowest empty levels at Γ, which may be a defect's, lie 4.48, 4.25, 4.31, 4.19 eV apart in the cells. It puts the six levels on each side of the gap 1.07 eV further apart, on average, than r²SCAN does.", "Tauc's line is fitted to the cells' mean r²SCAN spectrum of independent electrons, raised by that much, where α is 30,000 to 200,000 cm⁻¹. α first reaches 10,000 cm⁻¹ at 4.55 eV and 100,000 cm⁻¹ at 5.10 eV.", "The cells' own indices are 2.109, 2.132, 2.149, 2.043, and those cells' mean density is 6.646 g/cm³."]}, "run_times": ["melt and quench on the learned potential PET-MAD-S 1.6 (with VASP's single points, to correct its pressure), 4 runs (96 to 103 atoms): 5,832 to 7,157 s each on 4 vCPUs (AMD EPYC).", "r²SCAN+rVV10 relaxation in VASP, 6 runs (96 to 103 atoms): 646 to 1,594 s each on 16 vCPUs (AMD EPYC, Intel Xeon).", "r²SCAN response to a field in VASP, 4 runs (96 to 103 atoms): 1,952 to 3,382 s each on 16 vCPUs (AMD EPYC, Intel Xeon).", "r²SCAN+rVV10 force constants in VASP, 4 runs (96 to 103 atoms): 590 to 1,075 s each on 16 vCPUs (AMD EPYC, Intel Xeon).", "r²SCAN+rVV10 elastic constants in VASP, 6 runs (96 to 103 atoms): 838 to 2,617 s each on 16 vCPUs (AMD EPYC, Intel Xeon).", "HSE06 levels in VASP, 4 runs (96 to 103 atoms): 260 to 424 s each on 16 vCPUs (AMD EPYC, Intel Xeon).", "r²SCAN optical spectrum in VASP, 4 runs (96 to 103 atoms): 716 to 1,285 s each on 16 vCPUs (AMD EPYC, Intel Xeon).", "r²SCAN response to a field in VASP (again, by damped steps, as the Born charges had missed their sum rule) (96 atoms): 4,606 s on 16 vCPUs (AMD EPYC).", "melt and quench on the learned potential PET-MAD-S 1.6, 2 runs (96 atoms): 5,453 to 7,516 s each on 4 vCPUs (AMD EPYC)."]}